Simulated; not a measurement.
{"formula": "Sr2CuAgP2", "space_group": "P-6m2", "property": "Bader charges", "method": {"name": "r²SCAN, with Bader's analysis of the density", "program": "our DFT code", "known_error": "In our tests on over 100 crystals, our DFT code's and VASP's mean charges of an element differed by 0.01 e in the median, and by about 0.3 e at most, in perchlorates, where our DFT code's match a calculation with all the electrons."}, "notes": ["Sites are numbered by element in the order of the structure's list, and are given only where an element's atoms differ by 0.05 e or more.", "A Bader charge is not an oxidation state: in a salt it's usually smaller, and in an alloy it also counts how the atoms share the space.", "Our own script averages the atoms' charges, and gives any maximum of the density on a bond between two like atoms of a non-metal or metalloid to those atoms."], "caution": "The crystal's structure or ground state is in some doubt; see the notes after the results.", "values": {"mean_charges_e": {"Sr": 1.44, "Cu": -0.04, "Ag": -0.24, "P": -1.3}, "charges_of_unlike_sites_e": {"P1": -1.2, "P2": -1.4}, "mean_basin_volumes_Å3": {"Sr": 18.5, "Cu": 18.0, "Ag": 22.0, "P": 27.9}}, "structure": {"cell": {"a": 4.272, "c": 8.394}, "sites": [["Sr", "2g", 0, 0, 0.247], ["Cu", "1c", "1/3", "2/3", 0], ["Ag", "1f", "2/3", "1/3", 0.5], ["P", "1d", "1/3", "2/3", 0.5], ["P", "1e", "2/3", "1/3", 0]], "relaxed_in": "r²SCAN", "starting_structure": "a calculated one from the Open Quantum Materials Database"}, "ground_state": {"method": "r²SCAN", "program": "our DFT code", "energy_above_hull_meV_per_atom": 30, "magnetic_order": "none"}, "notes_on_the_results": {"notes": ["The remaining notes are on the crystal's structure and ground state.", "In r²SCAN, a gap as narrow as this crystal's is often half the real one, or less."]}, "run_times": {"this_property": ["Our DFT code, r²SCAN single point with Bader charges (6 atoms, 405 k-points): 10 s on 4 vCPUs (AMD EPYC)."]}}